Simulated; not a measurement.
{"formula": "Cs3Al2Sb3", "space_group": "P2_1/m", "property": "point defect", "of": {"defect": "Al on Sb's site", "site": ["Sb", "2e", 0.3171, 0.25, 0.4629]}, "method": {"name": "HSE06 supercell at one k-point, with the atoms held where r²SCAN+rVV10 left them after a search in PBEsol, and corrected for its size", "program": "VASP 6.6.1, with our DFT code for the band gap and the permittivities, and pydefect 0.10.1 for the correction"}, "notes": ["Charges from +2 to −2 were calculated, in a supercell of 48 atoms whose images lie 10.7 Å apart. There, at one mean-value k-point, away from Γ, VASP relaxed 16 defect structures with PBEsol, and then, with r²SCAN+rVV10, the best at each charge that the defect held. A relaxation stops, often at its first step in the second functional, once it is predicted to gain under 4 meV more in the first or 8 meV in the second, and that gain is counted. One that runs out of steps may have up to 50 meV left. The size correction (after Kumagai and Oba) uses a static permittivity of 9.7 to 15.3 by axis. Of three sites it is on the one that is lowest at a charge of −2, by 0.46 and 0.49 eV in PBEsol. Its other charges were started only there, and on another site its levels may differ.", "Only the nearest neighbours are listed, so longer bonds may be left out.", "The remaining notes are on the crystal's structure and ground state.", "Without spin–orbit coupling, a narrow gap in r²SCAN+rVV10 of a compound of Sb, Te, Hg or Tl can be too wide as well as too narrow."], "caution": "Some of these results are doubtful; see the notes after them.", "values": {"host_band_gap_eV": 1.26, "stable_charges": [2, 1, 0, -1], "transition_levels": [{"charges": "+2/+1", "above_valence_band_eV": 0.33, "below_conduction_band_eV": 0.93}, {"charges": "+1/0", "above_valence_band_eV": 0.44, "below_conduction_band_eV": 0.81}, {"charges": "0/-1", "above_valence_band_eV": 1.09, "below_conduction_band_eV": 0.17}]}, "structure": {"cell": {"a": 8.562, "b": 6.374, "c": 11.609, "beta": 109.52}, "sites": [["Cs", "2e", 0.0352, 0.25, 0.1455], ["Cs", "2e", 0.3499, 0.25, 0.9416], ["Cs", "2e", 0.9632, 0.25, 0.5973], ["Al", "4f", 0.4886, 0.4992, 0.3476], ["Sb", "2e", 0.3171, 0.25, 0.4629], ["Sb", "2e", 0.6812, 0.25, 0.2682], ["Sb", "2e", 0.718, 0.25, 0.8219]], "relaxed_in": "r²SCAN+rVV10", "starting_structure": "a guess, made by putting other elements into another crystal's structure, and relaxing or resizing it with learned potentials"}, "ground_state": {"method": "r²SCAN+rVV10", "program": "our DFT code", "energy_above_hull_meV_per_atom": 0, "magnetic_order": "none"}, "notes_on_the_results": {"notes": ["VASP then ran HSE06 on six of the defect's structures and on the perfect cell, with the atoms held. Those are the states that were stable in r²SCAN or might become so, and the hybrid hasn't tested any other charge. The valence-band top is the perfect cell's highest level, moved by r²SCAN's step from its k-point to the true top, and the gap of 1.3 eV is HSE06's by our DFT code. These values leave out spin–orbit coupling, which narrows the ground state's gap by 0.02 eV.", "As the Fermi level rises through the gap, the defect's charge goes from +2 to +1, then 0, then −1. (+2/+1) lies 0.33 eV above the valence-band top and 0.93 eV below the conduction-band bottom. (+1/0) lies 0.44 eV above the valence-band top and 0.81 eV below the conduction-band bottom. (0/−1) lies 1.09 eV above the valence-band top and 0.17 eV below the conduction-band bottom.", "Counting from the valence-band top, the study from r²SCAN+rVV10's energies, in the same gap, has (+2/+1) at 0.24 eV; (+1/0) at 0.46 eV; (0/−1) at 0.94 eV.", "At a charge of −1, with one unpaired electron and 40% of the atoms' spin on one Al, it has 4 Al at 2.63 Å and 2 Cs at 3.66 to 3.86 Å, where Sb had 4 Al at 2.78 Å and 2 Cs at 3.67 to 3.84 Å. At a charge of 0, it has 4 Al at 2.58 to 2.70 Å, where Sb had 4 Al at 2.78 Å and 2 Cs at 3.67 to 3.84 Å (of which 2 Cs are now 3.91 to 4.09 Å away), and lies 0.6 Å off the site. At a charge of +1, with one unpaired electron and 54% of the atoms' spin on one Al and one Sb, it has 4 Al at 2.61 to 2.76 Å and 1 Sb at 3.06 Å, where Sb had 4 Al at 2.78 Å and 2 Cs at 3.67 to 3.84 Å (of which 2 Cs are now 4.01 to 4.21 Å away), and lies 0.7 Å off the site. At a charge of +2, it has 4 Al at 2.68 Å and 2 Sb at 3.15 to 3.18 Å, where Sb had 4 Al at 2.78 Å and 2 Cs at 3.67 to 3.84 Å (of which 2 Cs are now 4.39 to 4.61 Å away), and lies 1.1 Å off the site.", "The charge +1 is stable by only 0.05 eV, which is within this method's error, so it may not be stable at all."], "on_the_method": {"known_error": "This sort of defect wasn't checked systematically, but donors' levels deeper than 0.1 eV were 0.3 eV from measured ones on average, and anion vacancies' 0.5 eV."}}, "run_times": {"this_property": ["Our DFT code, r²SCAN single point (16 atoms, 18 k-points): 5 s on 4 vCPUs (AMD EPYC).", "Our DFT code, r²SCAN single point (16 atoms, 72 k-points): 6 s on 16 vCPUs (AMD EPYC).", "Our DFT code, r²SCAN single point with band energies, 2 runs (16 atoms, 18 k-points): 6 s (bands at 27 k-points) and 8 s (bands at 56 k-points) on 16 vCPUs (AMD EPYC).", "Our DFT code, r²SCAN single point with band energies (16 atoms, 36 k-points, bands at 4 k-points): 10 s on 4 vCPUs (AMD EPYC).", "Our DFT code, HSE06 single point with band energies (16 atoms, 24 k-points, bands at 4 k-points): 1.8 min on 32 vCPUs (AMD EPYC).", "Our DFT code, r²SCAN DFPT Γ-point phonons, permittivity and Born charges with their ground state (16 atoms, 36 k-points, further k-points of its own for the field's response): 71 s on 16 vCPUs (AMD EPYC).", "pydefect, finite-size charge corrections, 28 runs: 1 to 3 s each on 4 vCPUs (AMD EPYC), summing to 56 s.", "Its runs, timed or not, include those on the perfect crystal, and the semilocal search for the defect's structures."]}}